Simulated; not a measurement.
{"property": "local vibrational modes of a defect", "host": "germanium", "formula": "Ge", "defect": "As on a site of Ge paired with N on a site of Ge", "symbol": "As_Ge–N_Ge", "charge": "0", "space_group_of_the_host": "Fd-3m", "series": ["Local modes of N on a site of Ge paired with another defect, in germanium", "Local modes of As_Ge–N_Ge in germanium, by charge", "Local modes of As_Ge–N_Ge(0) across hosts"], "method": "Every value is calculated by DFT, and not measured, in the plane-wave PAW program VASP 6.6.1, and is in the meta-GGA r²SCAN unless it's under another method's name. The cell has 64 sites, on the measured lattice (at 298 K, doi:10.1107/S0021889875010965), with a shifted 2×2×2 k-mesh, a cutoff of 500 eV and the PAW files As_GW, Ge_d and N_GW_new. Each run began with a rough one in PBEsol. The form and spin that it starts from were the lowest at this charge in HSE06, in a search of many sites, shapes and spins in our DFT code, on an earlier build, in which this charge is stable for some Fermi levels. That leaves out states whose carrier spreads into the host's bands. Such a search misses a lower form in about 4% of cases. r²SCAN relaxed that start, and moved the light atom (N#1) by ±0.02 Å along three axes. The other force constants began as the perfect supercell's in r²SCAN, with guessed springs for new bonds. Those that a local mode needs were then calculated, by further moves along it, until at least 95% of it lay along calculated moves. That analysis is by our own code. To compare methods, r²SCAN, the screened hybrid HSE06 and the GGAs PBEsol and RPBE were each set to relax the defect in a cell of 64 sites with one k-point, and to move it there along the highest of those modes, up to three (only the highest of a degenerate set), allowing for a small change in their shape. All keep that one lattice. Each method's own would change its values. There is no dispersion term, spin–orbit coupling, temperature or zero-point expansion of the lattice.", "lab_check": "For modes of heavier atoms, r²SCAN passed a check against 45 measured lines in semiconductors, with none in an oxide. It found no mode for one. Its harmonic values of the rest were 2.0% off on average and 9% at worst, and its changes between defects in one host were 8% off, with the right sign in 269 of the 270 that were over 3%. HSE06 was about 2% off, and PBEsol and RPBE 3 to 4% too low. Over both H and heavier atoms, 45 isotope shifts were 4.6% off. Most of the measured lines were read in abstracts, reviews and tables, and no mode in a gap of the host's bands was among them.", "known_error": "No larger cell was tried in this host. In silicon, a cell of this size with this k-mesh mostly gave wavenumbers up to 3% lower than one of 216 sites, and another structure for H beside Pt or Ag. Harder PAW files at 950 eV changed 115 defects' modes by 0.5% on average and 7% at most. Moving every atom changed three defects' by at most 0.2%. A mode near a band's edge can count as local in one cell and not in another, and one can be missed if it's weakly localised, above all in a gap, or if it lies mostly on a displaced neighbour. Under 1,000 cm⁻¹ HSE06's values, which come from its forces, are now and then rough. ", "definitions": "A local mode here lies outside the perfect crystal's phonon bands (over 1% above their top, or in a gap and 2.5% clear of them), and has at least 30% of its kinetic energy on the light atoms and their neighbours. The defect's other atoms may have modes of their own, which are given apart, and only where they were calculated and lie over 2% above the bands. The point group is that of the atoms within about 3 Å of the defect, to 0.05 Å. Modes that it makes degenerate are given as one, at their mean, since the cell's shape and its k-points can split them, and can lower the point group too. Wavenumbers are harmonic unless they're called anharmonic, and are for each element's commonest isotope. Whether a mode shows in infrared absorption or Raman scattering isn't calculated. A light atom's force constants and own wavenumbers are with every other atom held, along its three principal axes, and aren't lines of a spectrum. Its quartiles are those of the wavenumbers among which its kinetic energy along that axis is shared once all atoms move. Inside the host's bands these are rough, since they rest mostly on the perfect crystal's force constants, and are no sharp lines. A small v is a vacancy.", "structure_in_r²SCAN": {"shape": "One N lies 0.80 Å from a 4-fold site of Ge, with 3 Ge at 1.94 Å. One As lies on a 4-fold site of Ge, with 3 Ge at 2.46 Å and 1 N at 3.15 Å. Those two atoms are 3.15 Å apart.", "point_group": "C3v", "atoms_Å": {"N#1": "0.000 0.000 0.000", "Ge#2": "1.527 -0.851 -0.849", "Ge#3": "-0.851 1.527 -0.849", "Ge#4": "-0.850 -0.850 1.528", "As#5": "1.818 1.818 1.820"}, "largest_force_left_eV/Å": 0.006}, "electrons_in_r²SCAN": {"net_spin_μB": 0, "least_gap_within_one_spin_at_the_k_point_eV": 0.49, "energies_of_other_net_spins_above_it_unrelaxed_with_64_sites_and_one_k_point_eV": {"2 μB": 0.73}}, "top_of_the_host's_phonon_bands_in_r²SCAN": "297 cm⁻¹, from the force constants of a perfect cell of 216 sites.", "local_modes": [{"r²SCAN_wavenumber_cm⁻¹": 573, "degeneracy": 2, "split_in_this_cell_into_cm⁻¹": [573, 572], "lies": "93% above the host's phonon bands", "shares_of_its_kinetic_energy": {"N#1": 0.92, "Ge#2": 0.03, "Ge#3": 0.03, "Ge#4": 0.03}, "isotopes_in_r²SCAN": [{"change": "¹⁵N in place of ¹⁴N at N#1", "wavenumber_cm⁻¹": 555, "shift_cm⁻¹": -17.8}], "by_method_with_64_sites_and_one_k_point_cm⁻¹": {"r²SCAN": 589, "HSE06": 606, "PBEsol": 572, "RPBE": 568}, "methods'_range_as_%_of_their_mean": 6.6}], "light_atoms_in_r²SCAN": [{"atom": "N#1", "neighbours_Å": {"Ge#2": 1.943, "Ge#3": 1.943, "Ge#4": 1.944}, "principal_axes": [{"axis": "0.73 -0.68 -0.05", "force_constant_eV/Å²": 15.7, "own_wavenumber_cm⁻¹": 552, "quartiles_cm⁻¹": [570, 570, 570]}, {"axis": "0.36 0.45 -0.81", "force_constant_eV/Å²": 15.6, "own_wavenumber_cm⁻¹": 551, "quartiles_cm⁻¹": [570, 570, 570]}, {"axis": "-0.58 -0.58 -0.58", "force_constant_eV/Å²": 2.74, "own_wavenumber_cm⁻¹": 231, "quartiles_cm⁻¹": [210, 240, 260]}]}], "bonds_by_method_with_64_sites_and_one_k_point_Å": {"mean from N#1 to Ge#2, Ge#3 and Ge#4": {"r²SCAN": 1.947, "HSE06": 1.937, "PBEsol": 1.948, "RPBE": 1.959}}, "host_crystal": {"primitive_cell_Å": ["0.0000 2.8289 -2.8289", "-2.8285 -2.8288 0.0000", "0.0000 2.8289 2.8289"], "supercell_matrices": {"64 sites": [[2, 4, 2], [2, 0, 2], [2, 0, -2]]}}, "run_times": ["r²SCAN relaxation, force constants and local modes, in VASP, in the small cell, on a 2×2×2 k-mesh (64 atoms): 4,630 s on 32 vCPUs (Intel Xeon).", "r²SCAN relaxation and displacements, in VASP, in the small cell (64 atoms): 2,496 s on 16 vCPUs (AMD EPYC).", "HSE06 relaxation and displacements, in VASP, in the small cell (64 atoms): 3,256 s on 32 vCPUs (Intel Xeon).", "PBEsol relaxation and displacements, in VASP, in the small cell (64 atoms): 919 s on 16 vCPUs (AMD EPYC).", "RPBE relaxation and displacements, in VASP, in the small cell (64 atoms): 467 s on 16 vCPUs (AMD EPYC).", "r²SCAN single point at another spin, in VASP, in the small cell (64 atoms): 181 s on 32 vCPUs (Intel Xeon)."]}